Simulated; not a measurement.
{"series": "Core levels of the products of the adsorption of oxidants on amorphous SiO₂ with 4.1 Si–CH₃ per nm²", "what_changes": "the oxidant", "about": "These values are gathered from the members' own records, and the series may have further members that aren't given here. A pair of members is compared in the methods that have both. The methods disagree on it if two put it in opposite orders, each by more than any stated margin, and it's otherwise too close to tell if one is within that margin. Signs are counted likewise. A percentage is null where the mean size is within the margin. Agreement between methods doesn't show that they're right.", "quantities": [{"quantity": "O 1s binding energy from the clean face's vacuum level, in eV", "methods_and_checks": ["Plane-wave PAW DFT in VASP 6.6.1, as the difference of total energies with and without a core hole, corrected on a surface for the hole's periodic images. Each functional takes the same structure, which r²SCAN+rVV10 in our DFT code relaxed, mostly from a learned potential's proposal. Each element's binding energies are tied to one measured line, so the functionals' agreement on their size shows little, and it's their changes between members that test them. The runs have a frozen core, and on our test molecules r²SCAN's 2p shifts of Al, Si, P and S were on average 6 to 7% larger than all-electron PySCF's, by up to 0.6 eV, and some metals' were off by as large a share or more. A small shift whose initial- and final-state parts nearly cancel can be off by a larger one. A member with unlike atoms of an element gives the sort that its note names. Unless the quantity names an element, that atom can be of another element from one member to the next, as the one that binds comes first. Outside metals each face has its own zero, its vacuum level, so a change of binding energy between faces includes that of their potentials, and spectra wouldn't show it as it stands. Members can differ in their site and coverage, and their own records have the known errors."], "members": [{"member": "H2O2", "note": "1s of O in OH, bonded to H, and to Si of the surface; its sort is unchecked against measurements", "r²SCAN": 536.98, "HSE06": 536.95, "PBEsol": 536.95}, {"member": "O2", "note": "1s of O in O2, bonded to O, and to C of the surface; its own record has a doubt; its sort is unchecked against measurements. Its energy was slow to settle, probably as electrons drifted into a level that the hole pulls down, so every functional's value may include some or all of that transfer.", "HSE06": 539.33, "PBEsol": 539.27}, {"member": "O3", "note": "1s of O in O2, bonded to O, and to C of the surface; its own record has a doubt; its sort is unchecked against measurements. Its energy was slow to settle, probably as electrons drifted into a level that the hole pulls down, so every functional's value may include some or all of that transfer.", "r²SCAN": 538.68, "HSE06": 538.79, "PBEsol": 538.69}, {"member": "CO2", "note": "1s of O in CO2, bonded to C, and to Si of the surface; its sort is unchecked against measurements", "r²SCAN": 537.92, "HSE06": 537.91, "PBEsol": 537.89}]}, {"quantity": "shift of the named atom's line from the free molecule's, in eV", "methods_and_checks": ["Plane-wave PAW DFT in VASP 6.6.1, as the difference of total energies with and without a core hole, corrected on a surface for the hole's periodic images. Each functional takes the same structure, which r²SCAN+rVV10 in our DFT code relaxed, mostly from a learned potential's proposal. Each element's binding energies are tied to one measured line, so the functionals' agreement on their size shows little, and it's their changes between members that test them. The runs have a frozen core, and on our test molecules r²SCAN's 2p shifts of Al, Si, P and S were on average 6 to 7% larger than all-electron PySCF's, by up to 0.6 eV, and some metals' were off by as large a share or more. A small shift whose initial- and final-state parts nearly cancel can be off by a larger one. A member with unlike atoms of an element gives the sort that its note names. Unless the quantity names an element, that atom can be of another element from one member to the next, as the one that binds comes first. Outside metals each face has its own zero, its vacuum level, so a change of binding energy between faces includes that of their potentials, and spectra wouldn't show it as it stands. Members can differ in their site and coverage, and their own records have the known errors."], "members": [{"member": "H2O2", "note": "1s of O in OH, bonded to H, and to Si of the surface; counted from free H2O2's O bonded to H and O; its sort is unchecked against measurements", "r²SCAN": -3.9, "HSE06": -3.95, "PBEsol": -4.03}, {"member": "O3", "note": "1s of O in O2, bonded to O, and to C of the surface; counted from free O3's O bonded to O; its own record has a doubt; its sort is unchecked against measurements. Its energy was slow to settle, probably as electrons drifted into a level that the hole pulls down, so every functional's value may include some or all of that transfer.", "r²SCAN": -3.07, "HSE06": -2.97, "PBEsol": -3.08}, {"member": "CO2", "note": "1s of O in CO2, bonded to C, and to Si of the surface; counted from free CO2's O bonded to C; its sort is unchecked against measurements", "r²SCAN": -3.52, "HSE06": -3.51, "PBEsol": -3.53}], "agreement": {"margin": 0.1, "all methods": {"on_each_member's_sign": {"agree": 3, "disagree": 0}, "on_each_pair's_order": {"agree": 3, "disagree": 0}}, "HSE06 against r²SCAN": {"on_each_member's_sign": {"agree": 3, "disagree": 0}, "on_each_pair's_order": {"agree": 3, "disagree": 0}, "mean_difference": 0.02, "mean_absolute_difference_as_percent_of_the_mean_size": 1.5, "mean_absolute_difference_in_changes_between_members_as_percent_of_their_mean_size": 18.1}, "PBEsol against r²SCAN": {"on_each_member's_sign": {"agree": 3, "disagree": 0}, "on_each_pair's_order": {"agree": 3, "disagree": 0}, "mean_difference": -0.05, "mean_absolute_difference_as_percent_of_the_mean_size": 1.4, "mean_absolute_difference_in_changes_between_members_as_percent_of_their_mean_size": 14.5}}}, {"quantity": "shift from the substrate's own line, of a surface atom that the species has changed, in eV", "methods_and_checks": ["Plane-wave PAW DFT in VASP 6.6.1, as the difference of total energies with and without a core hole, corrected on a surface for the hole's periodic images. Each functional takes the same structure, which r²SCAN+rVV10 in our DFT code relaxed, mostly from a learned potential's proposal. Each element's binding energies are tied to one measured line, so the functionals' agreement on their size shows little, and it's their changes between members that test them. The runs have a frozen core, and on our test molecules r²SCAN's 2p shifts of Al, Si, P and S were on average 6 to 7% larger than all-electron PySCF's, by up to 0.6 eV, and some metals' were off by as large a share or more. A small shift whose initial- and final-state parts nearly cancel can be off by a larger one. A member with unlike atoms of an element gives the sort that its note names. Unless the quantity names an element, that atom can be of another element from one member to the next, as the one that binds comes first. Outside metals each face has its own zero, its vacuum level, so a change of binding energy between faces includes that of their potentials, and spectra wouldn't show it as it stands. Members can differ in their site and coverage, and their own records have the known errors."], "members": [{"member": "H2O2", "note": "2p3/2 of surface Si bonded to 3 O, and to O of the species; its sort is unchecked against measurements", "r²SCAN": -0.34, "HSE06": -0.32, "PBEsol": -0.33}, {"member": "O2", "note": "2p3/2 of surface Si bonded to 3 O, and to O of the species; its sort is unchecked against measurements", "r²SCAN": -0.03, "HSE06": 0.01, "PBEsol": -0.02}, {"member": "O3", "note": "2p3/2 of surface Si bonded to 3 O, and to O of the species; its sort is unchecked against measurements", "r²SCAN": -0.15, "HSE06": -0.11, "PBEsol": -0.13}, {"member": "CO2", "note": "2p3/2 of surface Si bonded to 3 O, and to O of the species; its sort is unchecked against measurements", "r²SCAN": -0.19, "HSE06": -0.16, "PBEsol": -0.17}], "agreement": {"margin": 0.1, "all methods": {"on_each_member's_sign": {"agree": 3, "disagree": 0, "too_close_to_tell": 1}, "on_each_pair's_order": {"agree": 5, "disagree": 0, "too_close_to_tell": 1}}, "HSE06 against r²SCAN": {"on_each_member's_sign": {"agree": 3, "disagree": 0, "too_close_to_tell": 1}, "on_each_pair's_order": {"agree": 5, "disagree": 0, "too_close_to_tell": 1}, "mean_difference": 0.0325, "mean_absolute_difference_as_percent_of_the_mean_size": 18.3, "mean_absolute_difference_in_changes_between_members_as_percent_of_their_mean_size": 7.2}, "PBEsol against r²SCAN": {"on_each_member's_sign": {"agree": 3, "disagree": 0, "too_close_to_tell": 1}, "on_each_pair's_order": {"agree": 5, "disagree": 0, "too_close_to_tell": 1}, "mean_difference": 0.015, "mean_absolute_difference_as_percent_of_the_mean_size": 8.5, "mean_absolute_difference_in_changes_between_members_as_percent_of_their_mean_size": 4.1}}}]}